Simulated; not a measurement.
{"formula": "CsVOF3", "space_group": "Pbam", "property": "a calculation that gave no result", "of": {"calculation": "magnetocrystalline anisotropy", "settings": {"functional": "r2SCAN", "self-consistent": false}}, "method": {"name": "magnetocrystalline anisotropy, for the crystal as relaxed in r²SCAN+U (U = 1 eV on V)", "program": "dft"}, "notes": ["The remaining notes are on the crystal's structure and ground state.", "In our tests on five chlorides and bromides, the gap in r²SCAN with a U was up to 1.5 eV too narrow. We have tested no fluoride, whose gap may be several eV too narrow.", "r²SCAN+U can choose the wrong magnetic order, or give one to a crystal that really has none.", "A U can give moments to a compound with one d electron that really has none, as it does the metal SrVO₃, and VO₂, whose ions really pair."], "structure": {"cell": {"a": 9.118, "b": 11.584, "c": 3.909}, "sites": [["Cs", "4g", 0.007, 0.1981, 0], ["V", "4h", 0.1777, 0.5317, 0.5], ["O", "4h", 0.165, 0.9703, 0.5], ["F", "4g", 0.1517, 0.5455, 0], ["F", "4h", 0.0451, 0.3999, 0.5], ["F", "4h", 0.2245, 0.6898, 0.5]], "relaxed_in": "r²SCAN+U (U = 1 eV on V)", "starting_structure": "a measured one from the Crystallography Open Database"}, "ground_state": {"method": "r²SCAN+U", "program": "dft", "energy_above_hull_meV_per_atom": 0, "magnetic_order": "antiferromagnetic"}, "notes_on_the_results": {"notes": ["The anisotropy is not settled, since second variation couldn't be solved, and self-consistent runs alone aren't made for an order of so low a symmetry. The finest k-mesh has 12 points, with a smearing of 0.05 eV."]}, "run_times": {"this_calculation": ["r²SCAN single point with force-theorem magnetic anisotropy, stopped by an error (48 atoms, 12 k-points, spin-polarised): 2.3 min on 16 vCPUs (AMD EPYC).", "r²SCAN single point (48 atoms, 12 k-points, spin-polarised): 38 s on 16 vCPUs (AMD EPYC).", "pymatgen, Ewald sums of magnetic dipoles: 1 s on 4 vCPUs (AMD EPYC).", "Together these used 47 vCPU-minutes."]}}